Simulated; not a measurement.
{"material": "amorphous SiO₂/largely crystalline HfO₂ with an oxide layer of 75% W and 25% Mo", "family": "dipole layers between amorphous silica and largely crystalline hafnia", "design": {"dopant": "W", "codopant": "Mo", "share": 25}, "added_cations_1e14_per_cm2": {"Mo": 1.81, "W": 5.44}, "method": "Learned potentials made this structure. NEP89 quenched the two films, and PET-MAD relaxed them, and then, with every mass set to 25 u, melted the middle of the stack at 5000 K, held it at 3200 K for 4.5 ps, cooled it to 1400 K in 9 ps and then to 100 K, and relaxed it. r²SCAN at 500 eV (PAW, Γ point, dipole correction) then relaxed it for up to 12 steps, towards 0.12 eV/Å. Atoms tagged 0 stayed where the potentials put them, and those tagged 2 moved as one body. The undoped stacks' and crystalline oxides' values were calculated beforehand in the DFT code, with the same PAW files. A threshold shift is the vacuum step of a blank, which is the same stack with a layer of HfO₂, less this stack's.", "check_against_measurements": "This method missed its check: for six elements, differences between mean shifts were 0.32 V off, where 0.25 was allowed and predicting no change gives 0.44. That supports a large change's direction, and not its size. The other quantities are unchecked. No measured shift was compared for Mo. No measured shift was compared for W.", "limits": "There is no silicon channel, gate metal or fixed charge, and the layer was put at the interface by hand. The potentials have no explicit long-range electrostatics. PET-MAD's energies favour large dipoles more than r²SCAN's do, so it probably exaggerates differences between layers. The slab's free faces can set its gap. The melt's height is fixed by an assumed volume for each oxide, which the added thickness mostly repeats.", "note": "This is one small glass. Its step scatters from glass to glass by 0.6 to 1.2 V, depending on the layer, so only the mean of many is a prediction. A state's shares are as the DFT code divides it among the atoms, and another division would give other shares.", "zero_of_the_shifts": "The blank only adds HfO₂ to HfO₂, which should shift nothing, yet its vacuum step lies 0.26 ± 0.05 V from that of the stack with no layer, for an unknown cause. So the zero of these shifts is unsure by about that much, and those from the blank were mostly more negative than the measured ones. This layer's mean shift is negative from the blank and positive from the stack with no layer, so the calculation doesn't show which way it moves a threshold.", "threshold_shift_of_all_cells_V": {"mean": -0.197, "standard_error": 0.074, "cells": 125, "mean_from_the_stack_with_no_layer": 0.069}, "r2SCAN": {"vacuum_step_hafnia_less_silica_eV": -1.847, "slab_gap_eV": 3.159, "highest_filled_state_shares": {"Si": 0.02, "O": 0.96, "Hf": 0.0, "Mo": 0.0, "W": 0.01}, "lowest_empty_state_shares": {"Si": 0.0, "O": 0.35, "Hf": 0.07, "Mo": 0.0, "W": 0.58}, "threshold_shift_V": -0.458, "largest_force_left_eV_per_angstrom": 0.109, "dopants": {"Mo": {"effective_coordination_number": 3.47, "oxygen_bond_angstrom": 1.754, "share_of_its_oxygens_on_Si": 0.25, "share_of_its_oxygens_on_Hf": 0.38}, "W": {"effective_coordination_number": 4.5, "oxygen_bond_angstrom": 1.838, "share_of_its_oxygens_on_Si": 0.34, "share_of_its_oxygens_on_Hf": 0.45}}, "Si_O_Si_bridges": 42, "oxygens_on_one_Si": 12, "O_O_bonds": 0}, "structure_from_the_learned_potentials": {"cell_angstrom": [10.5, 10.5, 31.0], "elements": "Si O Si Si Si O O Si O O Si O O O O O Si O Si O O O O Si O Si Si O O O O Si O O O Si Si Si O O O Si Si Si Si O Si O O O O O O Si O O Si O O O O O O O O O Si O O Si O O Hf Hf O O O O Hf O Hf O O O O O O O Hf O O O O Hf Hf O O O Hf Hf O O Hf Hf O O O Hf O O O O O O O Hf Hf O Hf O O O O O O O O Hf O Hf O Hf Hf O O Hf O Hf O Hf O Hf Hf O O O O O O O O O O Mo W O W W Mo O O W O O O W O O W O O O O O O O", "tags": "00010100000110000111010101100011010000111011011010101100001101001110101121222121112211121121222212212221221122112221221111221112121121122122111111111111111111111111111111111111", "positions_angstrom": [[4.517, 4.554, 6.301], [3.075, 4.313, 6.994], [4.161, 9.939, 6.318], [8.638, 4.427, 11.67], [8.043, 7.101, 6.384], [4.338, 0.531, 10.291], [4.951, 3.144, 5.644], [3.866, 0.668, 8.799], [1.1, 3.578, 8.661], [8.564, 9.489, 8.749], [5.426, 1.963, 6.661], [10.066, 0.546, 10.643], [0.813, 2.15, 12.549], [9.339, 2.092, 8.389], [1.422, 2.11, 6.554], [8.844, 5.83, 5.787], [1.598, 0.598, 7.134], [8.653, 8.495, 16.559], [5.054, 0.359, 11.705], [8.474, 9.177, 11.406], [9.036, 8.365, 6.446], [7.172, 4.952, 11.261], [6.899, 2.22, 7.227], [0.017, 6.162, 13.164], [2.257, 0.732, 8.613], [5.638, 5.444, 11.175], [9.462, 9.563, 10.174], [7.51, 6.721, 7.881], [4.508, 1.939, 8.015], [8.569, 0.456, 6.492], [2.865, 7.937, 11.351], [1.344, 8.493, 11.55], [5.689, 4.797, 7.408], [3.173, 3.581, 13.466], [2.621, 10.382, 6.099], [6.006, 6.187, 8.18], [9.541, 4.578, 6.503], [8.461, 1.982, 7.008], [5.125, 6.676, 12.123], [5.527, 6.042, 9.69], [0.3, 8.582, 10.266], [9.264, 9.726, 7.282], [4.579, 3.173, 12.806], [3.773, 8.185, 15.53], [1.624, 3.633, 7.108], [9.708, 0.183, 13.204], [0.332, 0.667, 12.101], [5.227, 0.574, 5.846], [8.456, 3.383, 12.898], [0.638, 4.596, 6.243], [4.739, 4.12, 11.48], [5.017, 7.252, 7.459], [1.494, 10.031, 12.107], [4.127, 7.93, 12.399], [9.304, 4.631, 8.136], [4.519, 5.859, 5.31], [5.155, 7.275, 5.833], [0.322, 10.137, 7.327], [9.407, 5.78, 12.058], [4.832, 9.374, 12.268], [6.736, 7.377, 5.449], [7.848, 3.303, 17.933], [4.384, 8.617, 5.411], [4.37, 9.854, 7.957], [0.734, 7.514, 12.662], [6.773, 6.47, 15.624], [7.41, 2.856, 14.026], [8.979, 3.137, 5.986], [3.668, 7.882, 13.957], [10.008, 3.449, 9.021], [4.47, 1.574, 12.576], [0.903, 4.889, 13.472], [3.624, 2.831, 24.17], [1.854, 6.342, 21.528], [8.867, 1.42, 23.685], [3.626, 1.458, 25.644], [1.877, 3.949, 23.868], [2.221, 4.221, 15.724], [0.125, 2.834, 24.165], [5.345, 2.858, 20.084], [5.309, 1.336, 21.467], [1.864, 6.228, 17.56], [5.373, 1.42, 23.684], [3.622, 6.718, 25.615], [1.842, 2.424, 20.087], [0.132, 7.778, 21.912], [7.103, 2.457, 21.988], [1.879, 9.205, 23.856], [3.42, 3.698, 20.228], [6.281, 5.133, 18.752], [7.125, 4.279, 25.689], [8.977, 4.98, 19.991], [3.621, 4.276, 25.69], [0.128, 8.088, 24.136], [5.373, 5.427, 25.254], [8.873, 3.946, 23.873], [10.422, 3.142, 15.274], [3.63, 9.514, 25.674], [8.877, 0.164, 25.262], [0.126, 9.092, 20.351], [5.372, 3.946, 23.878], [0.127, 4.279, 25.683], [7.127, 8.085, 24.14], [6.812, 4.761, 16.924], [0.124, 6.718, 25.608], [5.37, 6.674, 23.662], [3.596, 2.581, 22.014], [8.856, 6.312, 21.527], [5.382, 9.203, 23.859], [1.877, 6.678, 23.658], [9.468, 1.163, 16.996], [3.845, 5.337, 21.376], [7.122, 1.46, 25.646], [0.129, 9.516, 25.674], [0.126, 1.46, 25.635], [8.816, 1.149, 21.574], [3.629, 8.086, 24.138], [7.122, 6.719, 25.617], [7.257, 3.788, 19.973], [3.568, 7.785, 22.022], [4.041, 6.736, 16.27], [5.496, 8.076, 20.294], [8.869, 6.675, 23.659], [7.131, 9.515, 25.679], [6.982, 5.263, 21.496], [0.101, 5.257, 21.869], [0.075, 0.024, 21.843], [1.876, 5.427, 25.247], [6.895, 10.432, 21.355], [7.122, 2.832, 24.171], [0.112, 2.536, 22.027], [5.442, 6.557, 21.621], [8.874, 5.426, 25.249], [3.681, 0.063, 21.884], [7.241, 7.807, 22.012], [5.38, 0.164, 25.263], [1.88, 1.422, 23.683], [0.1, 3.748, 20.304], [8.877, 9.204, 23.857], [1.88, 0.164, 25.26], [4.976, 4.293, 16.126], [1.838, 1.122, 21.612], [3.605, 9.14, 20.434], [1.759, 4.943, 20.081], [7.822, 3.415, 15.499], [8.89, 10.149, 20.078], [8.793, 5.703, 17.006], [9.702, 6.708, 14.487], [6.797, 9.305, 18.558], [6.671, 0.482, 11.668], [2.235, 8.521, 16.102], [8.735, 7.721, 19.987], [9.52, 3.654, 10.538], [4.83, 0.071, 17.609], [9.423, 2.844, 16.868], [4.78, 9.316, 16.075], [1.918, 7.975, 17.851], [1.461, 3.038, 14.129], [8.48, 6.998, 15.822], [1.841, 10.168, 20.143], [3.416, 0.941, 17.342], [7.317, 8.968, 20.165], [2.028, 1.611, 14.869], [6.045, 1.156, 17.175], [3.521, 8.739, 18.357], [3.427, 5.004, 16.69], [1.916, 7.66, 19.958], [5.925, 3.412, 13.685], [7.92, 10.24, 12.911], [8.895, 2.439, 20.113], [0.029, 3.445, 18.127], [0.358, 8.719, 18.227], [3.514, 4.224, 18.271], [7.448, 1.228, 14.008], [7.457, 8.954, 13.922], [4.784, 0.19, 19.608]]}, "structure_after_r2SCAN": {"cell_angstrom": [10.5, 10.5, 31.0], "elements": "Si O Si Si Si O O Si O O Si O O O O O Si O Si O O O O Si O Si Si O O O O Si O O O Si Si Si O O O Si Si Si Si O Si O O O O O O Si O O Si O O O O O O O O O Si O O Si O O Hf Hf O O O O Hf O Hf O O O O O O O Hf O O O O Hf Hf O O O Hf Hf O O Hf Hf O O O Hf O O O O O O O Hf Hf O Hf O O O O O O O O Hf O Hf O Hf Hf O O Hf O Hf O Hf O Hf Hf O O O O O O O O O O Mo W O W W Mo O O W O O O W O O W O O O O O O O", "tags": "00010100000110000111010101100011010000111011011010101100001101001110101121222121112211121121222212212221221122112221221111221112121121122122111111111111111111111111111111111111", "positions_angstrom": [[4.517, 4.554, 6.301], [3.075, 4.313, 6.994], [4.161, 9.939, 6.318], [8.611, 4.404, 11.673], [8.043, 7.101, 6.384], [4.316, 0.511, 10.294], [4.951, 3.144, 5.644], [3.866, 0.668, 8.799], [1.1, 3.578, 8.661], [8.564, 9.489, 8.749], [5.426, 1.963, 6.661], [10.046, 0.501, 10.636], [0.786, 2.11, 12.509], [9.339, 2.092, 8.389], [1.422, 2.11, 6.554], [8.844, 5.83, 5.787], [1.598, 0.598, 7.134], [8.388, 8.52, 16.507], [4.99, 0.318, 11.724], [8.427, 9.153, 11.4], [9.036, 8.365, 6.446], [7.15, 4.95, 11.274], [6.899, 2.22, 7.227], [-0.03, 6.124, 13.261], [2.257, 0.732, 8.613], [5.615, 5.434, 11.171], [9.435, 9.521, 10.18], [7.51, 6.721, 7.881], [4.508, 1.939, 8.015], [8.569, 0.456, 6.492], [2.804, 7.869, 11.352], [1.288, 8.427, 11.586], [5.689, 4.797, 7.408], [3.12, 3.573, 13.433], [2.621, 10.382, 6.099], [6.006, 6.187, 8.18], [9.541, 4.578, 6.503], [8.461, 1.982, 7.008], [5.091, 6.659, 12.122], [5.526, 6.041, 9.689], [0.249, 8.515, 10.299], [9.264, 9.726, 7.282], [4.533, 3.156, 12.784], [3.605, 7.987, 15.538], [1.624, 3.633, 7.108], [9.654, 0.168, 13.196], [0.294, 0.618, 12.098], [5.227, 0.574, 5.846], [8.408, 3.312, 12.856], [0.638, 4.596, 6.243], [4.717, 4.102, 11.461], [5.017, 7.252, 7.459], [1.442, 9.971, 12.132], [4.057, 7.881, 12.407], [9.304, 4.631, 8.136], [4.519, 5.859, 5.31], [5.155, 7.275, 5.833], [0.322, 10.137, 7.327], [9.38, 5.729, 12.139], [4.723, 9.348, 12.303], [6.736, 7.377, 5.449], [7.721, 3.122, 17.854], [4.384, 8.617, 5.411], [4.37, 9.854, 7.957], [0.699, 7.458, 12.72], [6.672, 6.362, 15.554], [7.356, 2.82, 13.987], [8.979, 3.137, 5.986], [3.564, 7.781, 13.952], [10.008, 3.449, 9.021], [4.427, 1.556, 12.574], [0.841, 4.844, 13.611], [3.368, 2.384, 24.172], [1.614, 5.95, 21.512], [8.611, 0.973, 23.687], [3.37, 1.012, 25.646], [1.62, 3.502, 23.87], [2.198, 3.944, 15.779], [-0.131, 2.387, 24.167], [5.124, 2.513, 20.09], [5.068, 0.968, 21.472], [1.755, 5.939, 17.544], [5.116, 0.973, 23.686], [3.365, 6.271, 25.617], [1.601, 2.035, 20.08], [-0.128, 7.361, 21.896], [6.857, 2.022, 22.013], [1.623, 8.758, 23.858], [3.176, 3.314, 20.209], [6.128, 4.895, 18.74], [6.868, 3.832, 25.69], [8.756, 4.612, 19.988], [3.364, 3.829, 25.692], [-0.129, 7.642, 24.138], [5.116, 4.98, 25.256], [8.616, 3.499, 23.875], [10.381, 2.915, 15.254], [3.374, 9.068, 25.676], [8.621, -0.283, 25.264], [-0.126, 8.706, 20.356], [5.116, 3.5, 23.88], [-0.13, 3.832, 25.685], [6.871, 7.638, 24.142], [6.78, 4.68, 16.922], [-0.133, 6.272, 25.61], [5.114, 6.227, 23.664], [3.345, 2.177, 22.002], [8.616, 5.911, 21.528], [5.125, 8.756, 23.861], [1.62, 6.231, 23.66], [9.254, 0.939, 16.89], [3.596, 4.926, 21.382], [6.865, 1.014, 25.648], [-0.128, 9.069, 25.676], [-0.13, 1.013, 25.637], [8.566, 0.77, 21.556], [3.372, 7.639, 24.14], [6.865, 6.272, 25.619], [7.022, 3.45, 19.888], [3.315, 7.365, 22.026], [3.915, 6.526, 16.23], [5.241, 7.677, 20.31], [8.612, 6.228, 23.661], [6.875, 9.068, 25.681], [6.735, 4.852, 21.471], [-0.137, 4.846, 21.872], [-0.172, -0.382, 21.842], [1.62, 4.98, 25.249], [6.642, 10.02, 21.369], [6.865, 2.385, 24.173], [-0.153, 2.119, 22.016], [5.193, 6.134, 21.624], [8.618, 4.979, 25.251], [3.433, -0.342, 21.909], [6.983, 7.382, 22.021], [5.123, -0.283, 25.265], [1.624, 0.975, 23.685], [-0.143, 3.363, 20.306], [8.62, 8.757, 23.859], [1.623, -0.282, 25.262], [4.943, 4.119, 16.162], [1.592, 0.725, 21.604], [3.366, 8.757, 20.466], [1.516, 4.556, 20.071], [7.8, 3.385, 15.453], [8.636, 9.758, 20.088], [8.635, 5.753, 17.088], [9.645, 6.686, 14.572], [6.547, 8.914, 18.569], [6.609, 0.421, 11.67], [2.051, 8.259, 16.1], [8.452, 7.331, 19.986], [9.507, 3.663, 10.533], [4.632, -0.182, 17.677], [9.303, 2.621, 16.795], [4.58, 9.119, 16.126], [1.719, 7.684, 17.841], [1.44, 2.937, 14.112], [8.33, 6.99, 15.826], [1.598, 9.783, 20.149], [3.256, 0.753, 17.422], [7.047, 8.572, 20.178], [2.06, 1.485, 14.75], [5.894, 0.874, 17.324], [3.297, 8.459, 18.374], [3.379, 4.788, 16.726], [1.696, 7.295, 19.954], [5.877, 3.397, 13.672], [7.867, 10.208, 12.906], [8.631, 2.066, 20.084], [-0.133, 3.143, 18.118], [0.116, 8.334, 18.222], [3.453, 4.056, 18.336], [7.383, 1.194, 14.007], [7.389, 8.914, 13.901], [4.561, -0.159, 19.666]]}, "run_times": ["melt and quench of 2 cells with the learned potential PET-MAD, 64 runs (176 atoms): 2,081 to 5,469 s each on 4 vCPUs (AMD EPYC, Intel Xeon).", "r²SCAN relaxation, 127 runs (176 atoms): 154 to 815 s each on 16 vCPUs (AMD EPYC, Intel Xeon).", "HSE06 single point, 4 runs (176 atoms): 682 to 804 s each on 16 vCPUs (AMD EPYC, Intel Xeon)."]}